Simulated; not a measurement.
{"formula": "V2Fe3", "space_group": "I4/mmm", "property": "magnetic moments under pressure", "method": {"name": "r²SCAN, from cells of slightly less and more volume with the shape and atoms relaxed, at 0 K", "program": "dft", "known_error": "In our tests of r²SCAN on three strongly magnetic metals, the net moment's fall with pressure was within 12% of the measured one in two of them, but three times too small in YFe₂, and in 29 crystals whose d ln m/d ln V was 1 or more, another meta-GGA found no magnetic order in half, and typically differed by a factor of two in the rest."}, "notes": ["r²SCAN can give V, Cr or Mn moments that are too large, or that the real metal lacks, and may then make it far too soft. In one test, on ten metals in which a third or more of the atoms were of those elements and had at least 1 μB, three bulk moduli were 24 to 43% below the measured ones, and the rest within 18%.", "The remaining notes are on the crystal's structure and ground state.", "r²SCAN puts the magnetic metals Cr, Fe and Co too low in energy beside many of their compounds, so one that has been made can seem unstable, most of all where that element is among its competing phases.", "r²SCAN can give a metal moments that are too large, or that the real one lacks, and can choose the wrong order."], "values": {"log_moment_slope_with_log_volume": 1.49, "hydrostatic_bulk_modulus_GPa": 146}, "structure": {"cell": {"a": 2.941, "c": 14.378}, "sites": [["V", "4e", 0, 0, 0.3977], ["Fe", "2a", 0, 0, 0], ["Fe", "4e", 0, 0, 0.2009]], "relaxed_in": "r²SCAN", "starting_structure": "a calculated one from the Alexandria database"}, "ground_state": {"method": "r²SCAN", "program": "dft", "energy_above_hull_meV_per_atom": 25, "magnetic_order": "ferrimagnetic"}, "notes_on_the_results": {"notes": ["With 2% less and more volume (steps of 0.02 in ln V), and the shape and atoms relaxed, in the same magnetic order, the pressure changes by +3.06 and −2.79 GPa, which is a bulk modulus of 146 GPa. Each 1% of volume changes a by 0.31% and c by 0.38%.", "The integral of the spin density's size, which is 2.30 μB per atom, changes by −3.03% when squeezed and by +2.91% when stretched, so d ln m/d ln V is 1.49. The net moment changes by −0.025 and +0.028 μB per formula unit."]}, "run_times": {"this_property": ["r²SCAN relaxation in a fixed cell, 5 runs (5 atoms, 1,600 k-points, spin-polarised): from 8 s (1 step) to 13 s (3 steps) on 16 vCPUs, summing to 55 s."]}}